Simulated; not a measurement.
{"material": "amorphous Si₀.₆Al₀.₄O₁.₈ on GaN", "family": "amorphous insulators on GaN and silicon carbide", "design": {"channel": "GaN", "host": "Si", "guest": "Al", "share": 0.4, "nitrogen": 0}, "what": "one periodic stack of amorphous Si₀.₆Al₀.₄O₁.₈ and GaN(0001), with two interfaces", "formula": "Al18Ga120H18N120O90Si27", "method": "Quenched from the melt with the learned potential PET-MAD, and partly relaxed in r²SCAN with the channel's inner planes held. The barriers use this stack's line-up, HSE06 edges for the channel, and dielectric-dependent PBE0 edges for the vibrating glass. The channel is two mirrored halves, whose backs are capped with hydrogen and face each other across a gap.", "check_against_measurements": {"summary": "Barriers for holes were compared with 18 photoemission values from three groups, mostly of simple oxides on GaN. A change of insulator within one group's values was 0.63 eV off, against 1.03 eV for predicting no change, but among the metal oxides alone it was hardly better than predicting no change. Barriers for electrons failed the same check (1.6 eV off, no better than no change), and oxynitrides, the interface's own dipole and the other properties are unchecked.", "properties": {"barrier for holes": {"bar": "missed, with an error in a change of 0.63 eV, where 0.5 was allowed and predicting no change gives 1.03", "least_change_taken_as_resolved": "0.65 eV"}}, "failed": {"barrier for electrons": "an error in a change of 1.63 eV, against a bar of 0.50 and 1.60 for predicting no change"}}, "caveats": ["The hybrid's gaps of these glasses can miss those of real films by about 2 eV either way. Silica's is 9.9 eV against a measured 8.9 (Afanas'ev and Stesmans, 2000), and MgO's barriers on GaN are 2.3 eV for holes and 0.1 for electrons, against a measured 1.2 and 2.8 (Supardan and colleagues, 2019)."], "caution": "Some of these results are doubtful; see the notes after them.", "against_photoemission": "This very pair wasn't compared. In the check's SiO₂ on GaN, the barrier for holes is within 0.1 eV of the median of 2 series of measurements (whose values span 1.2 eV). This design may miss by another amount.", "quench_ps": 13.8, "barriers_ev": {"electrons": 4.923, "holes": 0.631}, "r2scan_gap_at_one_k_point_ev": 0.4, "largest_force_left_ev_angstrom": 0.76, "structure_from_learned_potential": {"lattice_angstrom": [[9.567, 5.524, 0.0], [-9.567, 5.524, 0.0], [0.0, 0.0, 48.069]], "sites_fractional": [["Ga", 0.0083, 0.5154, 0.5861], ["Ga", 0.1736, 0.8494, 0.5823], ["Ga", 0.0022, 0.0119, 0.5831], ["Ga", 0.1697, 0.3297, 0.5856], ["Ga", 0.3316, 0.663, 0.585], ["Ga", 0.3415, 0.1722, 0.5817], ["Ga", 0.5049, 0.5028, 0.5826], ["Ga", 0.6683, 0.8347, 0.5814], ["Ga", 0.5028, 0.0048, 0.5819], ["Ga", 0.6744, 0.333, 0.5832], ["Ga", 0.8354, 0.6716, 0.5808], ["Ga", 0.8358, 0.1618, 0.5862], ["N", 0.1733, 0.6771, 0.571], ["N", 0.3385, 0.0051, 0.5683], ["N", 0.1725, 0.1707, 0.5693], ["N", 0.3341, 0.4988, 0.571], ["N", 0.4973, 0.8306, 0.5717], ["N", 0.5101, 0.3398, 0.5702], ["N", 0.668, 0.6685, 0.5691], ["N", 0.8318, 0.0005, 0.569], ["N", 0.6748, 0.1674, 0.5692], ["N", 0.8404, 0.5052, 0.5709], ["N", 0.0017, 0.8419, 0.5701], ["N", 0.0029, 0.3397, 0.575], ["Ga", 0.1677, 0.6679, 0.53], ["Ga", 0.3339, 0.0005, 0.5286], ["Ga", 0.1673, 0.1673, 0.5293], ["Ga", 0.333, 0.4994, 0.53], ["Ga", 0.4989, 0.8326, 0.5299], ["Ga", 0.5016, 0.3341, 0.5295], ["Ga", 0.6666, 0.6667, 0.5288], ["Ga", 0.8333, 0.0008, 0.5291], ["Ga", 0.6683, 0.1666, 0.5294], ["Ga", 0.8345, 0.4999, 0.5297], ["Ga", 0.0006, 0.8352, 0.5293], ["Ga", 0.9999, 0.3339, 0.5312], ["N", 0.0, 0.5, 0.5164], ["N", 0.1667, 0.8333, 0.5164], ["N", 0.0, 0.0, 0.5164], ["N", 0.1667, 0.3333, 0.5164], ["N", 0.3333, 0.6667, 0.5164], ["N", 0.3333, 0.1667, 0.5164], ["N", 0.5, 0.5, 0.5164], ["N", 0.6667, 0.8333, 0.5164], ["N", 0.5, 0.0, 0.5164], ["N", 0.6667, 0.3333, 0.5164], ["N", 0.8333, 0.6667, 0.5164], ["N", 0.8333, 0.1667, 0.5164], ["Ga", 0.0, 0.5, 0.4756], ["Ga", 0.1667, 0.8333, 0.4756], ["Ga", 0.0, 0.0, 0.4756], ["Ga", 0.1667, 0.3333, 0.4756], ["Ga", 0.3333, 0.6667, 0.4756], ["Ga", 0.3333, 0.1667, 0.4756], ["Ga", 0.5, 0.5, 0.4756], ["Ga", 0.6667, 0.8333, 0.4756], ["Ga", 0.5, 0.0, 0.4756], ["Ga", 0.6667, 0.3333, 0.4756], ["Ga", 0.8333, 0.6667, 0.4756], ["Ga", 0.8333, 0.1667, 0.4756], ["N", 0.1667, 0.6667, 0.4623], ["N", 0.3333, 1.0, 0.4623], ["N", 0.1667, 0.1667, 0.4623], ["N", 0.3333, 0.5, 0.4623], ["N", 0.5, 0.8333, 0.4623], ["N", 0.5, 0.3333, 0.4623], ["N", 0.6667, 0.6667, 0.4623], ["N", 0.8333, 1.0, 0.4623], ["N", 0.6667, 0.1667, 0.4623], ["N", 0.8333, 0.5, 0.4623], ["N", 0.0, 0.8333, 0.4623], ["N", 1.0, 0.3333, 0.4623], ["Ga", 0.1667, 0.6667, 0.4216], ["Ga", 0.3333, 1.0, 0.4216], ["Ga", 0.1667, 0.1667, 0.4216], ["Ga", 0.3333, 0.5, 0.4216], ["Ga", 0.5, 0.8333, 0.4216], ["Ga", 0.5, 0.3333, 0.4216], ["Ga", 0.6667, 0.6667, 0.4216], ["Ga", 0.8333, 1.0, 0.4216], ["Ga", 0.6667, 0.1667, 0.4216], ["Ga", 0.8333, 0.5, 0.4216], ["Ga", 0.0, 0.8333, 0.4216], ["Ga", 1.0, 0.3333, 0.4216], ["N", 0.0, 0.5, 0.4083], ["N", 0.1667, 0.8333, 0.4083], ["N", 0.0, 0.0, 0.4083], ["N", 0.1667, 0.3333, 0.4083], ["N", 0.3333, 0.6667, 0.4083], ["N", 0.3333, 0.1667, 0.4083], ["N", 0.5, 0.5, 0.4083], ["N", 0.6667, 0.8333, 0.4083], ["N", 0.5, 0.0, 0.4083], ["N", 0.6667, 0.3333, 0.4083], ["N", 0.8333, 0.6667, 0.4083], ["N", 0.8333, 0.1667, 0.4083], ["Ga", 0.0, 0.5, 0.3676], ["Ga", 0.1667, 0.8333, 0.3676], ["Ga", 0.0, 0.0, 0.3676], ["Ga", 0.1667, 0.3333, 0.3676], ["Ga", 0.3333, 0.6667, 0.3676], ["Ga", 0.3333, 0.1667, 0.3676], ["Ga", 0.5, 0.5, 0.3676], ["Ga", 0.6667, 0.8333, 0.3676], ["Ga", 0.5, 0.0, 0.3676], ["Ga", 0.6667, 0.3333, 0.3676], ["Ga", 0.8333, 0.6667, 0.3676], ["Ga", 0.8333, 0.1667, 0.3676], ["N", 0.1667, 0.6667, 0.3543], ["N", 0.3333, 1.0, 0.3543], ["N", 0.1667, 0.1667, 0.3543], ["N", 0.3333, 0.5, 0.3543], ["N", 0.5, 0.8333, 0.3543], ["N", 0.5, 0.3333, 0.3543], ["N", 0.6667, 0.6667, 0.3543], ["N", 0.8333, 1.0, 0.3543], ["N", 0.6667, 0.1667, 0.3543], ["N", 0.8333, 0.5, 0.3543], ["N", 0.0, 0.8333, 0.3543], ["N", 1.0, 0.3333, 0.3543], ["H", 0.3333, 1.0, 0.333], ["H", 0.1667, 0.1667, 0.333], ["H", 0.3333, 0.5, 0.333], ["H", 0.5, 0.8333, 0.333], ["H", 0.6667, 0.6667, 0.333], ["H", 0.6667, 0.1667, 0.333], ["H", 0.8333, 0.5, 0.333], ["H", 0.0, 0.8333, 0.333], ["H", 1.0, 0.3333, 0.333], ["Ga", 0.0016, 0.4981, 0.0017], ["Ga", 0.161, 0.8223, 0.9975], ["Ga", 0.9957, 0.9996, 0.0004], ["Ga", 0.1683, 0.3316, 0.0004], ["Ga", 0.3341, 0.6655, 0.0029], ["Ga", 0.3332, 0.1691, 0.0012], ["Ga", 0.5005, 0.501, 0.0012], ["Ga", 0.6686, 0.8403, 0.0014], ["Ga", 0.4936, 0.0016, 1.0], ["Ga", 0.6657, 0.3358, 0.0002], ["Ga", 0.8314, 0.6647, 0.9956], ["Ga", 0.8337, 0.171, 0.0021], ["N", 0.1665, 0.6643, 0.0145], ["N", 0.3247, 0.9958, 0.0121], ["N", 0.1642, 0.163, 0.0138], ["N", 0.3324, 0.4996, 0.0145], ["N", 0.4997, 0.8366, 0.0132], ["N", 0.5004, 0.3337, 0.0145], ["N", 0.6684, 0.6715, 0.0119], ["N", 0.8314, 0.0035, 0.0149], ["N", 0.663, 0.1653, 0.0129], ["N", 0.8353, 0.5014, 0.0126], ["N", 0.9981, 0.8307, 0.0109], ["N", 0.002, 0.3323, 0.014], ["Ga", 0.1665, 0.6669, 0.0547], ["Ga", 0.3313, 0.9989, 0.0536], ["Ga", 0.1662, 0.166, 0.0542], ["Ga", 0.3331, 0.4995, 0.0546], ["Ga", 0.5004, 0.8342, 0.0544], ["Ga", 0.5003, 0.3333, 0.0546], ["Ga", 0.6678, 0.6673, 0.0534], ["Ga", 0.8334, 0.0005, 0.0549], ["Ga", 0.6659, 0.1665, 0.054], ["Ga", 0.8335, 0.5008, 0.0535], ["Ga", 0.9997, 0.8322, 0.0527], ["Ga", 0.0009, 0.3334, 0.0546], ["N", 0.0, 0.5, 0.0673], ["N", 0.1667, 0.8333, 0.0673], ["N", 0.0, 0.0, 0.0673], ["N", 0.1667, 0.3333, 0.0673], ["N", 0.3333, 0.6667, 0.0673], ["N", 0.3333, 0.1667, 0.0673], ["N", 0.5, 0.5, 0.0673], ["N", 0.6667, 0.8333, 0.0673], ["N", 0.5, 0.0, 0.0673], ["N", 0.6667, 0.3333, 0.0673], ["N", 0.8333, 0.6667, 0.0673], ["N", 0.8333, 0.1667, 0.0673], ["Ga", 0.0, 0.5, 0.1081], ["Ga", 0.1667, 0.8333, 0.1081], ["Ga", 0.0, 0.0, 0.1081], ["Ga", 0.1667, 0.3333, 0.1081], ["Ga", 0.3333, 0.6667, 0.1081], ["Ga", 0.3333, 0.1667, 0.1081], ["Ga", 0.5, 0.5, 0.1081], ["Ga", 0.6667, 0.8333, 0.1081], ["Ga", 0.5, 0.0, 0.1081], ["Ga", 0.6667, 0.3333, 0.1081], ["Ga", 0.8333, 0.6667, 0.1081], ["Ga", 0.8333, 0.1667, 0.1081], ["N", 0.1667, 0.6667, 0.1214], ["N", 0.3333, 1.0, 0.1214], ["N", 0.1667, 0.1667, 0.1214], ["N", 0.3333, 0.5, 0.1214], ["N", 0.5, 0.8333, 0.1214], ["N", 0.5, 0.3333, 0.1214], ["N", 0.6667, 0.6667, 0.1214], ["N", 0.8333, 1.0, 0.1214], ["N", 0.6667, 0.1667, 0.1214], ["N", 0.8333, 0.5, 0.1214], ["N", 0.0, 0.8333, 0.1214], ["N", 1.0, 0.3333, 0.1214], ["Ga", 0.1667, 0.6667, 0.1621], ["Ga", 0.3333, 1.0, 0.1621], ["Ga", 0.1667, 0.1667, 0.1621], ["Ga", 0.3333, 0.5, 0.1621], ["Ga", 0.5, 0.8333, 0.1621], ["Ga", 0.5, 0.3333, 0.1621], ["Ga", 0.6667, 0.6667, 0.1621], ["Ga", 0.8333, 1.0, 0.1621], ["Ga", 0.6667, 0.1667, 0.1621], ["Ga", 0.8333, 0.5, 0.1621], ["Ga", 0.0, 0.8333, 0.1621], ["Ga", 1.0, 0.3333, 0.1621], ["N", 0.0, 0.5, 0.1754], ["N", 0.1667, 0.8333, 0.1754], ["N", 0.0, 0.0, 0.1754], ["N", 0.1667, 0.3333, 0.1754], ["N", 0.3333, 0.6667, 0.1754], ["N", 0.3333, 0.1667, 0.1754], ["N", 0.5, 0.5, 0.1754], ["N", 0.6667, 0.8333, 0.1754], ["N", 0.5, 0.0, 0.1754], ["N", 0.6667, 0.3333, 0.1754], ["N", 0.8333, 0.6667, 0.1754], ["N", 0.8333, 0.1667, 0.1754], ["Ga", 0.0, 0.5, 0.2161], ["Ga", 0.1667, 0.8333, 0.2161], ["Ga", 0.0, 0.0, 0.2161], ["Ga", 0.1667, 0.3333, 0.2161], ["Ga", 0.3333, 0.6667, 0.2161], ["Ga", 0.3333, 0.1667, 0.2161], ["Ga", 0.5, 0.5, 0.2161], ["Ga", 0.6667, 0.8333, 0.2161], ["Ga", 0.5, 0.0, 0.2161], ["Ga", 0.6667, 0.3333, 0.2161], ["Ga", 0.8333, 0.6667, 0.2161], ["Ga", 0.8333, 0.1667, 0.2161], ["N", 0.1667, 0.6667, 0.2294], ["N", 0.3333, 1.0, 0.2294], ["N", 0.1667, 0.1667, 0.2294], ["N", 0.3333, 0.5, 0.2294], ["N", 0.5, 0.8333, 0.2294], ["N", 0.5, 0.3333, 0.2294], ["N", 0.6667, 0.6667, 0.2294], ["N", 0.8333, 1.0, 0.2294], ["N", 0.6667, 0.1667, 0.2294], ["N", 0.8333, 0.5, 0.2294], ["N", 0.0, 0.8333, 0.2294], ["N", 1.0, 0.3333, 0.2294], ["H", 0.3333, 1.0, 0.2507], ["H", 0.1667, 0.1667, 0.2507], ["H", 0.3333, 0.5, 0.2507], ["H", 0.5, 0.8333, 0.2507], ["H", 0.6667, 0.6667, 0.2507], ["H", 0.6667, 0.1667, 0.2507], ["H", 0.8333, 0.5, 0.2507], ["H", 0.0, 0.8333, 0.2507], ["H", 1.0, 0.3333, 0.2507], ["O", 0.2901, 0.597, 0.6237], ["O", 0.7425, 0.3221, 0.8717], ["Si", 0.5035, 0.721, 0.8904], ["Si", 0.2541, 0.7273, 0.7635], ["O", 0.8375, 0.0478, 0.9172], ["O", 0.1876, 0.843, 0.7114], ["O", 0.638, 0.1666, 0.6664], ["O", 0.2842, 0.767, 0.6595], ["Si", 0.6133, 0.677, 0.7398], ["O", 0.2338, 0.8652, 0.8345], ["O", 0.9118, 0.1443, 0.7578], ["Si", 0.091, 0.952, 0.9061], ["O", 0.2267, 0.991, 0.9246], ["O", 0.1432, 0.0868, 0.6529], ["O", 0.7048, 0.312, 0.6198], ["O", 0.399, 0.1076, 0.7352], ["O", 0.6477, 0.0555, 0.8442], ["O", 0.0303, 0.2382, 0.6675], ["O", 0.5328, 0.3602, 0.7604], ["O", 0.3364, 0.03, 0.6643], ["Al", 0.8095, 0.1707, 0.7351], ["O", 0.3529, 0.1966, 0.9617], ["Si", 0.4784, 0.0191, 0.7376], ["O", 0.0102, 0.4974, 0.8772], ["Al", 0.7967, 0.8332, 0.6925], ["O", 0.7122, 0.6075, 0.7406], ["O", 0.35, 0.1723, 0.6188], ["O", 0.1006, 0.4991, 0.6673], ["O", 0.1417, 0.7521, 0.9611], ["O", 0.2079, 0.3274, 0.6246], ["O", 0.8518, 0.5916, 0.8963], ["O", 0.8576, 0.184, 0.9615], ["Si", 0.0804, 0.1815, 0.6427], ["Si", 0.8289, 0.0254, 0.9502], ["O", 0.9152, 0.1451, 0.8661], ["O", 0.5363, 0.1649, 0.9203], ["O", 0.9055, 0.3321, 0.8283], ["O", 0.7915, 0.9373, 0.827], ["O", 0.0472, 0.2149, 0.8142], ["O", 0.1499, 0.5922, 0.7438], ["O", 0.1369, 0.579, 0.8255], ["O", 0.5178, 0.5381, 0.6215], ["O", 0.2203, 0.3184, 0.7625], ["O", 0.4765, 0.9662, 0.7034], ["Si", 0.3556, 0.4437, 0.706], ["Al", 0.4891, 0.8484, 0.9478], ["O", 0.4267, 0.5553, 0.8173], ["O", 0.6356, 0.1093, 0.747], ["Al", 0.6841, 0.6694, 0.6368], ["O", 0.3396, 0.6885, 0.9632], ["O", 0.1913, 0.3166, 0.963], ["Al", 0.7867, 0.2172, 0.8513], ["O", 0.157, 0.7486, 0.7851], ["Si", 0.1824, 0.621, 0.6461], ["Si", 0.0961, 0.8745, 0.8458], ["Si", 0.8601, 0.4569, 0.8874], ["O", 0.6266, 0.3529, 0.7168], ["Al", 0.2157, 0.4699, 0.7558], ["Si", 0.1783, 0.637, 0.9493], ["O", 0.0589, 0.614, 0.6229], ["Si", 0.0242, 0.7718, 0.7021], ["O", 0.2021, 0.4216, 0.7147], ["Al", 0.959, 0.0661, 0.8349], ["O", 0.7578, 0.1004, 0.6246], ["O", 0.8518, 0.9582, 0.6628], ["O", 0.6006, 0.9202, 0.6617], ["O", 0.0379, 0.3083, 0.9102], ["Al", 0.9532, 0.3402, 0.9386], ["Si", 0.6529, 0.3164, 0.9301], ["Si", 0.254, 0.0485, 0.6398], ["Si", 0.4761, 0.6812, 0.7956], ["O", 0.1797, 0.5911, 0.9184], ["O", 0.6875, 0.826, 0.6203], ["Al", 0.3857, 0.0745, 0.9398], ["O", 0.8234, 0.4516, 0.7578], ["O", 0.3343, 0.642, 0.7757], ["Si", 0.9734, 0.148, 0.897], ["Al", 0.0042, 0.7375, 0.6347], ["O", 0.1023, 0.8722, 0.8793], ["Al", 0.3579, 0.4844, 0.8491], ["O", 0.837, 0.6816, 0.6198], ["O", 0.454, 0.4252, 0.8684], ["O", 0.9903, 0.7216, 0.8303], ["O", 0.9419, 0.9973, 0.9645], ["O", 0.3732, 0.481, 0.6733], ["O", 0.4492, 0.9759, 0.9611], ["Al", 0.3536, 0.4834, 0.6387], ["Si", 0.6413, 0.9111, 0.8364], ["O", 0.0868, 0.4127, 0.7862], ["Si", 0.1279, 0.7154, 0.8183], ["O", 0.3507, 0.5994, 0.8777], ["O", 0.5935, 0.8084, 0.8644], ["Al", 0.055, 0.3664, 0.6918], ["O", 0.9848, 0.1044, 0.6147], ["O", 0.6668, 0.9053, 0.9618], ["O", 0.7605, 0.0842, 0.7029], ["O", 0.5665, 0.6273, 0.9053], ["O", 0.151, 0.8977, 0.6197], ["O", 0.9345, 0.3459, 0.7188], ["Si", 0.6252, 0.0373, 0.6853], ["Al", 0.3038, 0.8893, 0.6845], ["Si", 0.7371, 0.956, 0.6431], ["O", 0.4701, 0.4748, 0.9644], ["O", 0.5883, 0.702, 0.7722], ["O", 0.4888, 0.8172, 0.9135], ["O", 0.0845, 0.095, 0.8983], ["O", 0.6648, 0.3204, 0.9632], ["O", 0.3669, 0.3058, 0.7118], ["Al", 0.9624, 0.5044, 0.7348], ["O", 0.5015, 0.0353, 0.6187], ["Al", 0.8409, 0.6766, 0.9251], ["O", 0.6802, 0.8098, 0.7199], ["Si", 0.0678, 0.4011, 0.821], ["O", 0.9443, 0.8507, 0.921], ["Al", 0.1624, 0.5012, 0.885], ["Si", 0.4683, 0.2743, 0.7309], ["Si", 0.3385, 0.3387, 0.9513], ["O", 0.3816, 0.8717, 0.7528], ["O", 0.0485, 0.4834, 0.9632], ["O", 0.9485, 0.8593, 0.7083], ["O", 0.0692, 0.9984, 0.8377], ["Si", 0.6899, 0.4527, 0.7454], ["O", 0.7011, 0.6846, 0.6711], ["O", 0.8235, 0.3703, 0.9214], ["Si", 0.6393, 0.1581, 0.6332], ["O", 0.1705, 0.4061, 0.8507], ["O", 0.0318, 0.7654, 0.6682], ["O", 0.4542, 0.5656, 0.7279], ["Al", 0.056, 0.2342, 0.7779], ["O", 0.5241, 0.8249, 0.8124], ["O", 0.8045, 0.6317, 0.9592], ["O", 0.3523, 0.359, 0.9181], ["O", 0.6126, 0.4261, 0.9159], ["Si", 0.4977, 0.4561, 0.9003], ["O", 0.9448, 0.6135, 0.7125]]}, "structure_after_r2scan": {"lattice_angstrom": [[9.567, 5.524, 0.0], [-9.567, 5.524, 0.0], [0.0, 0.0, 48.069]], "sites_fractional": [["Ga", 0.0068, 0.5118, 0.5863], ["Ga", 0.172, 0.846, 0.5827], ["Ga", 0.0014, 0.0095, 0.5836], ["Ga", 0.1687, 0.3267, 0.5862], ["Ga", 0.3299, 0.6596, 0.5853], ["Ga", 0.3396, 0.1688, 0.5821], ["Ga", 0.5034, 0.5003, 0.5829], ["Ga", 0.6674, 0.8322, 0.582], ["Ga", 0.5013, 0.0017, 0.5822], ["Ga", 0.673, 0.3298, 0.5836], ["Ga", 0.8342, 0.6688, 0.581], ["Ga", 0.8337, 0.1586, 0.5867], ["N", 0.1721, 0.6743, 0.5711], ["N", 0.3368, 0.0019, 0.5685], ["N", 0.1714, 0.1685, 0.5695], ["N", 0.3326, 0.496, 0.571], ["N", 0.4964, 0.8278, 0.5718], ["N", 0.5086, 0.337, 0.5705], ["N", 0.667, 0.6663, 0.5692], ["N", 0.8311, 0.9983, 0.5693], ["N", 0.6734, 0.1644, 0.5692], ["N", 0.839, 0.5022, 0.5709], ["N", 0.0006, 0.8395, 0.5702], ["N", 0.0019, 0.3365, 0.5751], ["Ga", 0.1677, 0.6678, 0.5302], ["Ga", 0.3337, 0.0002, 0.5288], ["Ga", 0.1672, 0.1672, 0.5295], ["Ga", 0.3327, 0.499, 0.5302], ["Ga", 0.4988, 0.8322, 0.5302], ["Ga", 0.5015, 0.3339, 0.5298], ["Ga", 0.6664, 0.6665, 0.529], ["Ga", 0.8332, 0.0006, 0.5294], ["Ga", 0.6681, 0.1664, 0.5296], ["Ga", 0.8343, 0.4995, 0.53], ["Ga", 0.0004, 0.8352, 0.5295], ["Ga", 0.9998, 0.3334, 0.5315], ["N", 0.0, 0.5, 0.5164], ["N", 0.1667, 0.8333, 0.5164], ["N", 0.0, 0.0, 0.5164], ["N", 0.1667, 0.3333, 0.5164], ["N", 0.3333, 0.6667, 0.5164], ["N", 0.3333, 0.1667, 0.5164], ["N", 0.5, 0.5, 0.5164], ["N", 0.6667, 0.8333, 0.5164], ["N", 0.5, 0.0, 0.5164], ["N", 0.6667, 0.3333, 0.5164], ["N", 0.8333, 0.6667, 0.5164], ["N", 0.8333, 0.1667, 0.5164], ["Ga", 0.0, 0.5, 0.4756], ["Ga", 0.1667, 0.8333, 0.4756], ["Ga", 0.0, 0.0, 0.4756], ["Ga", 0.1667, 0.3333, 0.4756], ["Ga", 0.3333, 0.6667, 0.4756], ["Ga", 0.3333, 0.1667, 0.4756], ["Ga", 0.5, 0.5, 0.4756], ["Ga", 0.6667, 0.8333, 0.4756], ["Ga", 0.5, 0.0, 0.4756], ["Ga", 0.6667, 0.3333, 0.4756], ["Ga", 0.8333, 0.6667, 0.4756], ["Ga", 0.8333, 0.1667, 0.4756], ["N", 0.1667, 0.6667, 0.4623], ["N", 0.3333, 1.0, 0.4623], ["N", 0.1667, 0.1667, 0.4623], ["N", 0.3333, 0.5, 0.4623], ["N", 0.5, 0.8333, 0.4623], ["N", 0.5, 0.3333, 0.4623], ["N", 0.6667, 0.6667, 0.4623], ["N", 0.8333, 1.0, 0.4623], ["N", 0.6667, 0.1667, 0.4623], ["N", 0.8333, 0.5, 0.4623], ["N", 0.0, 0.8333, 0.4623], ["N", 1.0, 0.3333, 0.4623], ["Ga", 0.1667, 0.6667, 0.4216], ["Ga", 0.3333, 1.0, 0.4216], ["Ga", 0.1667, 0.1667, 0.4216], ["Ga", 0.3333, 0.5, 0.4216], ["Ga", 0.5, 0.8333, 0.4216], ["Ga", 0.5, 0.3333, 0.4216], ["Ga", 0.6667, 0.6667, 0.4216], ["Ga", 0.8333, 1.0, 0.4216], ["Ga", 0.6667, 0.1667, 0.4216], ["Ga", 0.8333, 0.5, 0.4216], ["Ga", 0.0, 0.8333, 0.4216], ["Ga", 1.0, 0.3333, 0.4216], ["N", 0.0, 0.5, 0.4083], ["N", 0.1667, 0.8333, 0.4083], ["N", 0.0, 0.0, 0.4083], ["N", 0.1667, 0.3333, 0.4083], ["N", 0.3333, 0.6667, 0.4083], ["N", 0.3333, 0.1667, 0.4083], ["N", 0.5, 0.5, 0.4083], ["N", 0.6667, 0.8333, 0.4083], ["N", 0.5, 0.0, 0.4083], ["N", 0.6667, 0.3333, 0.4083], ["N", 0.8333, 0.6667, 0.4083], ["N", 0.8333, 0.1667, 0.4083], ["Ga", 0.0, 0.5, 0.3676], ["Ga", 0.1667, 0.8333, 0.3676], ["Ga", 0.0, 0.0, 0.3676], ["Ga", 0.1667, 0.3333, 0.3676], ["Ga", 0.3333, 0.6667, 0.3676], ["Ga", 0.3333, 0.1667, 0.3676], ["Ga", 0.5, 0.5, 0.3676], ["Ga", 0.6667, 0.8333, 0.3676], ["Ga", 0.5, 0.0, 0.3676], ["Ga", 0.6667, 0.3333, 0.3676], ["Ga", 0.8333, 0.6667, 0.3676], ["Ga", 0.8333, 0.1667, 0.3676], ["N", 0.1667, 0.6667, 0.3543], ["N", 0.3333, 1.0, 0.3543], ["N", 0.1667, 0.1667, 0.3543], ["N", 0.3333, 0.5, 0.3543], ["N", 0.5, 0.8333, 0.3543], ["N", 0.5, 0.3333, 0.3543], ["N", 0.6667, 0.6667, 0.3543], ["N", 0.8333, 1.0, 0.3543], ["N", 0.6667, 0.1667, 0.3543], ["N", 0.8333, 0.5, 0.3543], ["N", 0.0, 0.8333, 0.3543], ["N", 1.0, 0.3333, 0.3543], ["H", 0.3333, 1.0, 0.333], ["H", 0.1667, 0.1667, 0.333], ["H", 0.3333, 0.5, 0.333], ["H", 0.5, 0.8333, 0.333], ["H", 0.6667, 0.6667, 0.333], ["H", 0.6667, 0.1667, 0.333], ["H", 0.8333, 0.5, 0.333], ["H", 0.0, 0.8333, 0.333], ["H", 1.0, 0.3333, 0.333], ["Ga", 0.002, 0.4994, 0.9994], ["Ga", 0.1588, 0.8221, 0.9975], ["Ga", 0.9928, 0.9976, 0.9999], ["Ga", 0.1675, 0.331, 0.0004], ["Ga", 0.3303, 0.6639, 0.0013], ["Ga", 0.3315, 0.1686, 0.0014], ["Ga", 0.4997, 0.5008, 0.0011], ["Ga", 0.6648, 0.8375, 0.0014], ["Ga", 0.4927, 0.001, 0.9992], ["Ga", 0.6642, 0.3351, 0.0001], ["Ga", 0.8304, 0.6623, 0.9951], ["Ga", 0.8302, 0.1677, 0.002], ["N", 0.1646, 0.6626, 0.0141], ["N", 0.3243, 0.9956, 0.0121], ["N", 0.1616, 0.1615, 0.0138], ["N", 0.3313, 0.5003, 0.0143], ["N", 0.4957, 0.8345, 0.013], ["N", 0.4994, 0.3336, 0.0147], ["N", 0.6678, 0.6705, 0.012], ["N", 0.8287, 0.0014, 0.015], ["N", 0.6611, 0.164, 0.0131], ["N", 0.8354, 0.4992, 0.0123], ["N", 0.996, 0.8297, 0.011], ["N", 0.0002, 0.3326, 0.013], ["Ga", 0.1661, 0.6662, 0.0542], ["Ga", 0.3314, 0.9987, 0.0533], ["Ga", 0.1657, 0.1657, 0.0541], ["Ga", 0.3331, 0.5001, 0.0543], ["Ga", 0.4994, 0.8337, 0.0539], ["Ga", 0.5003, 0.3335, 0.0545], ["Ga", 0.6679, 0.6672, 0.0532], ["Ga", 0.8331, 0.0003, 0.0548], ["Ga", 0.6654, 0.1662, 0.0539], ["Ga", 0.8341, 0.5006, 0.0531], ["Ga", 0.9992, 0.8321, 0.0525], ["Ga", 0.0007, 0.3341, 0.0539], ["N", 0.0, 0.5, 0.0673], ["N", 0.1667, 0.8333, 0.0673], ["N", 0.0, 0.0, 0.0673], ["N", 0.1667, 0.3333, 0.0673], ["N", 0.3333, 0.6667, 0.0673], ["N", 0.3333, 0.1667, 0.0673], ["N", 0.5, 0.5, 0.0673], ["N", 0.6667, 0.8333, 0.0673], ["N", 0.5, 0.0, 0.0673], ["N", 0.6667, 0.3333, 0.0673], ["N", 0.8333, 0.6667, 0.0673], ["N", 0.8333, 0.1667, 0.0673], ["Ga", 0.0, 0.5, 0.1081], ["Ga", 0.1667, 0.8333, 0.1081], ["Ga", 0.0, 0.0, 0.1081], ["Ga", 0.1667, 0.3333, 0.1081], ["Ga", 0.3333, 0.6667, 0.1081], ["Ga", 0.3333, 0.1667, 0.1081], ["Ga", 0.5, 0.5, 0.1081], ["Ga", 0.6667, 0.8333, 0.1081], ["Ga", 0.5, 0.0, 0.1081], ["Ga", 0.6667, 0.3333, 0.1081], ["Ga", 0.8333, 0.6667, 0.1081], ["Ga", 0.8333, 0.1667, 0.1081], ["N", 0.1667, 0.6667, 0.1214], ["N", 0.3333, 1.0, 0.1214], ["N", 0.1667, 0.1667, 0.1214], ["N", 0.3333, 0.5, 0.1214], ["N", 0.5, 0.8333, 0.1214], ["N", 0.5, 0.3333, 0.1214], ["N", 0.6667, 0.6667, 0.1214], ["N", 0.8333, 1.0, 0.1214], ["N", 0.6667, 0.1667, 0.1214], ["N", 0.8333, 0.5, 0.1214], ["N", 0.0, 0.8333, 0.1214], ["N", 1.0, 0.3333, 0.1214], ["Ga", 0.1667, 0.6667, 0.1621], ["Ga", 0.3333, 1.0, 0.1621], ["Ga", 0.1667, 0.1667, 0.1621], ["Ga", 0.3333, 0.5, 0.1621], ["Ga", 0.5, 0.8333, 0.1621], ["Ga", 0.5, 0.3333, 0.1621], ["Ga", 0.6667, 0.6667, 0.1621], ["Ga", 0.8333, 1.0, 0.1621], ["Ga", 0.6667, 0.1667, 0.1621], ["Ga", 0.8333, 0.5, 0.1621], ["Ga", 0.0, 0.8333, 0.1621], ["Ga", 1.0, 0.3333, 0.1621], ["N", 0.0, 0.5, 0.1754], ["N", 0.1667, 0.8333, 0.1754], ["N", 0.0, 0.0, 0.1754], ["N", 0.1667, 0.3333, 0.1754], ["N", 0.3333, 0.6667, 0.1754], ["N", 0.3333, 0.1667, 0.1754], ["N", 0.5, 0.5, 0.1754], ["N", 0.6667, 0.8333, 0.1754], ["N", 0.5, 0.0, 0.1754], ["N", 0.6667, 0.3333, 0.1754], ["N", 0.8333, 0.6667, 0.1754], ["N", 0.8333, 0.1667, 0.1754], ["Ga", 0.0, 0.5, 0.2161], ["Ga", 0.1667, 0.8333, 0.2161], ["Ga", 0.0, 0.0, 0.2161], ["Ga", 0.1667, 0.3333, 0.2161], ["Ga", 0.3333, 0.6667, 0.2161], ["Ga", 0.3333, 0.1667, 0.2161], ["Ga", 0.5, 0.5, 0.2161], ["Ga", 0.6667, 0.8333, 0.2161], ["Ga", 0.5, 0.0, 0.2161], ["Ga", 0.6667, 0.3333, 0.2161], ["Ga", 0.8333, 0.6667, 0.2161], ["Ga", 0.8333, 0.1667, 0.2161], ["N", 0.1667, 0.6667, 0.2294], ["N", 0.3333, 1.0, 0.2294], ["N", 0.1667, 0.1667, 0.2294], ["N", 0.3333, 0.5, 0.2294], ["N", 0.5, 0.8333, 0.2294], ["N", 0.5, 0.3333, 0.2294], ["N", 0.6667, 0.6667, 0.2294], ["N", 0.8333, 1.0, 0.2294], ["N", 0.6667, 0.1667, 0.2294], ["N", 0.8333, 0.5, 0.2294], ["N", 0.0, 0.8333, 0.2294], ["N", 1.0, 0.3333, 0.2294], ["H", 0.3333, 1.0, 0.2507], ["H", 0.1667, 0.1667, 0.2507], ["H", 0.3333, 0.5, 0.2507], ["H", 0.5, 0.8333, 0.2507], ["H", 0.6667, 0.6667, 0.2507], ["H", 0.6667, 0.1667, 0.2507], ["H", 0.8333, 0.5, 0.2507], ["H", 0.0, 0.8333, 0.2507], ["H", 1.0, 0.3333, 0.2507], ["O", 0.2863, 0.5899, 0.6236], ["O", 0.743, 0.3118, 0.8713], ["Si", 0.5075, 0.722, 0.8899], ["Si", 0.2606, 0.7158, 0.7669], ["O", 0.8126, 0.0167, 0.917], ["O", 0.1871, 0.8336, 0.7113], ["O", 0.6328, 0.1597, 0.6668], ["O", 0.2845, 0.7592, 0.6595], ["Si", 0.6214, 0.6743, 0.7395], ["O", 0.2572, 0.9012, 0.8373], ["O", 0.9047, 0.1301, 0.7577], ["Si", 0.0752, 0.9316, 0.9096], ["O", 0.2058, 0.978, 0.9303], ["O", 0.1424, 0.0799, 0.6534], ["O", 0.7017, 0.3053, 0.6199], ["O", 0.3969, 0.1001, 0.7357], ["O", 0.6555, 0.0521, 0.8418], ["O", 0.0342, 0.234, 0.6687], ["O", 0.5305, 0.3562, 0.7603], ["O", 0.3346, 0.0202, 0.6643], ["Al", 0.8061, 0.1627, 0.7356], ["O", 0.3508, 0.1973, 0.9625], ["Si", 0.474, 0.0091, 0.7385], ["O", 0.0084, 0.4458, 0.8833], ["Al", 0.8, 0.8277, 0.6925], ["O", 0.7165, 0.601, 0.7399], ["O", 0.3471, 0.1639, 0.619], ["O", 0.099, 0.4903, 0.6673], ["O", 0.1321, 0.7482, 0.9621], ["O", 0.2076, 0.3218, 0.625], ["O", 0.8722, 0.5795, 0.8967], ["O", 0.8427, 0.1698, 0.9621], ["Si", 0.0805, 0.1759, 0.6436], ["Si", 0.8164, 0.0121, 0.9502], ["O", 0.911, 0.1324, 0.8672], ["O", 0.5157, 0.1721, 0.9189], ["O", 0.92, 0.327, 0.8299], ["O", 0.791, 0.921, 0.8263], ["O", 0.0336, 0.1838, 0.8123], ["O", 0.147, 0.5835, 0.7478], ["O", 0.1738, 0.6236, 0.842], ["O", 0.5157, 0.5345, 0.6216], ["O", 0.2173, 0.303, 0.761], ["O", 0.4742, 0.9582, 0.7041], ["Si", 0.3594, 0.4414, 0.7065], ["Al", 0.4822, 0.8437, 0.9468], ["O", 0.4504, 0.555, 0.8176], ["O", 0.6318, 0.0977, 0.7477], ["Al", 0.6818, 0.6642, 0.6372], ["O", 0.3313, 0.6861, 0.9615], ["O", 0.1932, 0.319, 0.9633], ["Al", 0.7924, 0.21, 0.8519], ["O", 0.1805, 0.7354, 0.7922], ["Si", 0.1791, 0.6135, 0.6465], ["Si", 0.1127, 0.891, 0.8498], ["Si", 0.8631, 0.4359, 0.8888], ["O", 0.6258, 0.3425, 0.7172], ["Al", 0.2172, 0.4588, 0.7573], ["Si", 0.1727, 0.6449, 0.946], ["O", 0.0556, 0.6061, 0.623], ["Si", 0.0231, 0.7591, 0.7026], ["O", 0.2082, 0.4249, 0.7155], ["Al", 0.9514, 0.049, 0.8371], ["O", 0.7561, 0.0956, 0.6251], ["O", 0.8528, 0.9547, 0.663], ["O", 0.5999, 0.9155, 0.6624], ["O", 0.0179, 0.2677, 0.9166], ["Al", 0.9411, 0.3254, 0.9394], ["Si", 0.6438, 0.3125, 0.9306], ["Si", 0.2519, 0.0405, 0.6402], ["Si", 0.4894, 0.6763, 0.7956], ["O", 0.1917, 0.6435, 0.9136], ["O", 0.687, 0.8223, 0.6207], ["Al", 0.3748, 0.0716, 0.9403], ["O", 0.8192, 0.4408, 0.7589], ["O", 0.3443, 0.6296, 0.7758], ["Si", 0.9578, 0.1256, 0.8993], ["Al", 1.0, 0.7285, 0.6352], ["O", 0.1122, 0.8686, 0.8829], ["Al", 0.3675, 0.4836, 0.8486], ["O", 0.8342, 0.6761, 0.6198], ["O", 0.4597, 0.4237, 0.8688], ["O", 0.014, 0.7402, 0.8335], ["O", 0.9328, 0.9878, 0.9642], ["O", 0.3743, 0.4767, 0.6736], ["O", 0.4481, 0.976, 0.9602], ["Al", 0.3515, 0.4787, 0.6393], ["Si", 0.6443, 0.9047, 0.8356], ["O", 0.0965, 0.4023, 0.7883], ["Si", 0.159, 0.74, 0.8254], ["O", 0.3561, 0.6007, 0.8763], ["O", 0.6006, 0.8087, 0.8642], ["Al", 0.0581, 0.3626, 0.6931], ["O", 0.9852, 0.1003, 0.6153], ["O", 0.6558, 0.8935, 0.9625], ["O", 0.7608, 0.0826, 0.7028], ["O", 0.5657, 0.6269, 0.9056], ["O", 0.147, 0.8897, 0.6203], ["O", 0.9381, 0.3399, 0.7205], ["Si", 0.623, 0.0324, 0.6861], ["Al", 0.3039, 0.8808, 0.6848], ["Si", 0.7362, 0.9517, 0.6438], ["O", 0.4706, 0.4769, 0.9643], ["O", 0.6016, 0.7031, 0.7719], ["O", 0.4924, 0.8192, 0.9126], ["O", 0.0662, 0.0701, 0.9005], ["O", 0.6482, 0.3034, 0.9636], ["O", 0.3681, 0.3012, 0.7117], ["Al", 0.9627, 0.4964, 0.7371], ["O", 0.4999, 0.0287, 0.619], ["Al", 0.8219, 0.6445, 0.9245], ["O", 0.6862, 0.8083, 0.7198], ["Si", 0.0665, 0.3476, 0.8206], ["O", 0.9228, 0.8213, 0.921], ["Al", 0.1785, 0.5727, 0.8767], ["Si", 0.4672, 0.2674, 0.7312], ["Si", 0.3389, 0.339, 0.9516], ["O", 0.3764, 0.8612, 0.7538], ["O", 0.0463, 0.4846, 0.9595], ["O", 0.95, 0.8494, 0.7081], ["O", 0.0787, 0.01, 0.8429], ["Si", 0.6886, 0.4448, 0.7455], ["O", 0.7024, 0.6801, 0.6713], ["O", 0.8081, 0.3499, 0.9223], ["Si", 0.6365, 0.1522, 0.6338], ["O", 0.1867, 0.3969, 0.8443], ["O", 0.0269, 0.7457, 0.6686], ["O", 0.4627, 0.5634, 0.7276], ["Al", 0.0543, 0.2124, 0.7757], ["O", 0.5251, 0.8187, 0.8118], ["O", 0.7992, 0.6112, 0.9597], ["O", 0.3583, 0.3536, 0.9185], ["O", 0.6281, 0.4435, 0.917], ["Si", 0.4996, 0.4569, 0.9008], ["O", 0.9469, 0.603, 0.714]]}, "definitions": "The barrier for holes is the channel's valence edge less the insulator's, and that for electrons is the insulator's conduction edge less the channel's. By our own rule, the glass's valence edge passes over one filled level for every 20 anions, which in oxides usually puts it 0.2 to 0.7 eV under the highest, and with nitrogen can put it further. Its conduction edge passes over up to as many empty levels that are spread over fewer than ten atoms.", "notes_on_the_results": {"known_limit": "Against 12 measured cases on GaN and SiC, ten of this method's conduction edges were within about 0.8 eV, as often high as low. MgO's was about 3 eV too low, and that of an oxide of Al and Ti 1.5 eV too high. So a change in the barrier for electrons between insulators was no better than predicting none. "}, "run_times": ["r²SCAN and HSE06 on the channel's crystal (4 atoms): 11 s on 16 vCPUs (Intel Xeon).", "melt, quench and vibrations of the glass with PET-MAD, 6 runs (112 atoms): 2,626 to 3,510 s each on 4 vCPUs (AMD EPYC).", "r²SCAN relaxation of the glass in the DFT code, 6 runs (112 atoms): 91 to 248 s each on 16 vCPUs (AMD EPYC, Intel Xeon).", "levels of the glass in the DFT code, once with HSE06 and twice with dielectric-dependent PBE0, 6 runs (112 atoms): 170 to 353 s each on 16 vCPUs (AMD EPYC, Intel Xeon).", "melt and quench of the insulator on the channel with PET-MAD, 10 runs (303 atoms): 1,277 to 1,824 s each on 16 vCPUs (AMD EPYC).", "r²SCAN relaxation of the stack in the DFT code, 10 runs (393 atoms): 343 to 1,706 s each on 16 vCPUs (AMD EPYC, Intel Xeon)."]}